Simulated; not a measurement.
{"what": "The passage of one V atom through graphene with a Stone–Wales defect.", "series": ["Metals through graphene with a Stone–Wales defect (the metal changes)", "V through openings in graphene (the opening changes)", "V through sheets with a Stone–Wales defect (the sheet changes)"], "method": "Plane-wave PAW DFT in our DFT code, with a smooth cutoff about 390 eV, Gaussian smearing of 0.05 eV, a dipole correction and a search for lower electronic states at each minimum and top. Structures, and every value that names no other method, are from r²SCAN+rVV10 on a shifted 2×2 k-mesh, at its own lattice constant. The values of HSE06+rVV10, rev-vdW-DF2, RPBE are single points at those structures, and not their own minima or saddles. HSE06's rVV10 has our DFT code's own fitted damping. RPBE has no dispersion. Each value under energies includes the change that r²SCAN+rVV10 gave on a shifted 4×4 k-mesh. The periodic cell is neutral, with one guest, and the sheet free-standing, with no substrate, metal film or field. Energies are static, with no zero-point or thermal terms, and with collinear spin and no spin–orbit coupling.", "search": "The learned potential PET-MAD-S 1.6 proposed the structures: it dropped the atom on up to ten spots of each face (or of one, where they're alike) and put it at 16 random places in the sheet, all within 2.5 Å of the defect's middle, and relaxed 14 ways through, of which 2 had their minima relaxed in DFT. The minima and tops given here were then relaxed in r²SCAN+rVV10, with every atom free and the cell fixed, the tops by a climbing elastic band. The atom was also dropped into the widest channel in r²SCAN+rVV10 itself. The path is the lowest over all those hops, which may be joined through copies by symmetry. Hops that looked far lower than the highest weren't climbed. No path was tried on which the atom stays behind in place of one of the sheet's, so a lower route may exist.", "lab_check": "The barriers are unchecked, as we found no measured one for a metal's passage through a known opening. Against related measurements, mostly on supported sheets or bulk crystals, r²SCAN+rVV10 missed two of our marks. Taking a top under the free atom's energy plus 0.3 eV as passable, it gave 4 of 5 reported outcomes (3 of them inferred with DFT's help), but not the only one that was blocked, Au at bilayer silica. For K on graphene it gave a binding 46% (0.46 eV) stronger, and a height just over 7% lower, than those on graphite, against marks of 25% and 7%. It met our marks on 6 bond lengths in graphene's holes (1.2% off on average; 4 are EXAFS fits of N-doped carbon powders) and on adatoms' sites and magnetism (5 of 6 right, but not Co's site).", "known_errors": "The search can miss a lower path or minimum. A second one, with other random starts and twice the effort, moved 5 of 58 random cases' barriers by over 0.1 eV: one down by 0.4 eV (53%), and four up by 8 to 14%. Another learned potential led DFT to a barrier over 0.1 eV lower in 2 of 27 (by 4 to 5%), and to such a deeper minimum in 1 of 28 (by 7% of its binding). Cells about twice as large moved 10 barriers by 0.05 eV on average (1.5% of their mean, but 45% of the smallest), and their binding energies by up to 7%, though the cases that depend most on the k-mesh weren't among them. In 4 cases VASP, on the same structures, differed by up to 0.02 eV in the barrier (at most 8%) and up to 0.13 eV in the binding energy (29% of that one).", "definitions": "A minimum counts if the guest has pulled none of the sheet's atoms from its place and lies within 3.3 Å of the defect's axis, or else only where no other was found. A landing is the lowest such one that an atom dropped from that side relaxed into, which can lie within the sheet, or at which the proposed paths stopped at over 0.5 Å from the middle on that side, if the way from there has the same top. A barrier is the path's top over that landing, so it leaves out the energy to get away again afterwards. The binding energy is the free atom's and the empty sheet's, less that of the deepest minimum that counts, which needn't lie on the path. A height is over the sheet's middle plane, as that lies about the atom. The solid metal is bcc V.", "empty_sheet": {"cell": "C72", "unstrained_lattice_constant_A": 2.455, "faces_are_alike": true, "widest_straight_channel_radius_to_the_nuclei_A": 1.5, "buckling_A": 1.22, "cell_moment_muB": {"r²SCAN+rVV10": 0.0, "HSE06+rVV10": 0.0, "rev-vdW-DF2": 0.0, "RPBE": 0.0}, "work_function_of_the_upper_face_eV": 4.31, "about": "This is the lowest form that was found from starts near the plain cut. One whose atoms have hopped to other sites could be lower.", "largest_move_as_the_opening_relaxed_A": 0.65}, "free_atom_moment_muB": {"r²SCAN+rVV10": 5.0, "HSE06+rVV10": 5.0, "rev-vdW-DF2": 5.0, "RPBE": 5.0}, "outcome": "In r²SCAN+rVV10 the cell's moment is 3 μB at the upper landing and 1 at the top, so the barrier assumes that the spin changes freely on the way.", "energies": {"barrier_from_above_eV": {"r²SCAN+rVV10": 2.86, "HSE06+rVV10": 3.54, "rev-vdW-DF2": 2.7, "RPBE": 2.7}, "binding_energy_eV": {"r²SCAN+rVV10": 2.15, "HSE06+rVV10": 1.99, "rev-vdW-DF2": 2.4, "RPBE": 1.76}, "top_over_the_free_atom_eV": {"r²SCAN+rVV10": 0.71, "HSE06+rVV10": 1.55, "rev-vdW-DF2": 0.3, "RPBE": 0.94}, "deepest_minimum_over_the_solid_metal_eV": {"r²SCAN+rVV10": 2.77}, "top_over_the_solid_metal_eV": {"r²SCAN+rVV10": 5.62}, "deepest_minimum_over_an_adatom_on_the_perfect_sheet_eV": {"r²SCAN+rVV10": -1.06, "HSE06+rVV10": -1.23, "rev-vdW-DF2": -1.13, "RPBE": -1.1}, "top_over_an_adatom_on_the_perfect_sheet_eV": {"r²SCAN+rVV10": 1.79, "HSE06+rVV10": 2.31, "rev-vdW-DF2": 1.57, "RPBE": 1.6}}, "agreement": {"barrier_from_above": "The 4 functionals span 0.84 eV (29% of r²SCAN+rVV10's value), and agree on the sign.", "binding_energy": "The 4 functionals span 0.64 eV (30% of r²SCAN+rVV10's value), and agree on the sign.", "top_over_the_free_atom": "The 4 functionals span 1.25 eV (176% of r²SCAN+rVV10's value), and agree on the sign."}, "rates": {"about": "log₁₀ of the passages a second of an atom at the upper landing, by Arrhenius's law with an assumed, and not calculated, attempt frequency of 10¹³ per second. It leaves out getting away on the far side, and the atom's leaving by easier ways.", "at_100_C": {"r²SCAN+rVV10": -25.6, "HSE06+rVV10": -34.8, "rev-vdW-DF2": -23.5, "RPBE": -23.5, "spread_in_decades": 11.3}, "at_400_C": {"r²SCAN+rVV10": -8.4, "HSE06+rVV10": -13.5, "rev-vdW-DF2": -7.2, "RPBE": -7.2, "spread_in_decades": 6.3}}, "landing_from_above": {"height_A": 1.67, "nearest_neighbours_A": {"C": [2.02, 2.19, 2.19, 2.21, 2.37, 2.37]}, "guest_hirshfeld_moment_muB": 2.75, "guest_bader_charge_e": 1.05, "largest_move_of_a_sheet_atom_A": 1.25, "cell_moment_muB": {"r²SCAN+rVV10": 3.0, "HSE06+rVV10": 3.0, "rev-vdW-DF2": 3.0, "RPBE": 3.0}, "work_function_of_the_upper_face_eV": 3.73}, "top_of_the_path": {"height_A": 0.72, "nearest_neighbours_A": {"C": [1.89, 1.89, 2.06, 2.06]}, "guest_hirshfeld_moment_muB": 1.6, "guest_bader_charge_e": 1.44, "sheet_bonds_opened": ["C–C from 1.47 to 3.25 Å", "C–C from 1.47 to 3.25 Å"], "largest_move_of_a_sheet_atom_A": 2.57, "cell_moment_muB": {"r²SCAN+rVV10": 1.0, "HSE06+rVV10": 1.0, "rev-vdW-DF2": 1.0, "RPBE": 1.0}, "work_function_of_the_upper_face_eV": 4.45, "energy_of_bending_the_sheet_alone_eV": 7.84}, "path": {"about": "From above to below, in r²SCAN+rVV10, without the finer mesh. Energies count from the landing from above, and the images' include the smearing's entropy.", "steps": [{"minimum_eV": 0.0, "height_A": 1.67, "nearest_neighbours_A": {"C": [2.02, 2.19, 2.19, 2.21, 2.37, 2.37]}}, {"hop": "not climbed, as it looked far lower than the highest"}, {"minimum_eV": 0.23, "height_A": 1.6, "nearest_neighbours_A": {"C": [2.19, 2.2, 2.24, 2.27, 2.3, 2.49]}}, {"hop": "climbed", "top_eV": 1.86, "images_height_A": [1.6, 1.48, 1.49, 1.59, 1.68, 1.4, 1.22], "images_eV": [0.23, 0.36, 0.36, 0.24, 0.43, 1.86, 0.51], "images_cell_moment_muB": [3.0, 3.0, 3.0, 3.0, 3.0, 1.0, 1.0], "its_dips_relaxed": [{"minimum_eV": 0.23, "height_A": 1.6, "nearest_neighbours_A": {"C": [2.19, 2.2, 2.24, 2.27, 2.3]}}]}, {"minimum_eV": 0.51, "height_A": 1.22, "nearest_neighbours_A": {"C": [1.9, 1.9, 1.94, 1.94]}}, {"hop": "climbed", "top_eV": 2.87, "images_height_A": [1.22, 1.22, 0.72, -0.21, -0.89], "images_eV": [0.51, 0.82, 2.87, 2.65, 2.19], "images_cell_moment_muB": [1.0, 1.0, 1.0, 1.0, 3.0]}, {"minimum_eV": 2.19, "height_A": -0.89, "nearest_neighbours_A": {"C": [1.9, 2.03, 2.15, 2.17, 2.2, 2.31, 2.46]}}, {"hop": "climbed", "top_eV": 2.72, "images_height_A": [-0.89, -0.93, -1.13, -1.61, -1.66, -1.67], "images_eV": [2.19, 2.23, 2.72, 0.16, 0.06, 0.0], "images_cell_moment_muB": [3.0, 1.0, 1.0, 3.0, 3.0, 3.0]}, {"minimum_eV": 0.0, "height_A": -1.67, "nearest_neighbours_A": {"C": [2.02, 2.19, 2.19, 2.21, 2.37, 2.37]}}], "crosses_this_far_from_the_axis_A": 0.2, "higher_paths_tops_eV": [3.32]}, "structures": {"about": "Cartesian positions in Å, from r²SCAN+rVV10, of the guest and of 24 of the sheet's atoms about its way.", "cell": [[14.728, 0.0, 0.0], [-7.364, 12.755, 0.0], [0.0, 0.0, 14.0]], "empty": ["C -0.31 -0.54 -0.22", "C 0.31 0.54 0.22", "C -1.68 2.41 0.21", "C -0.36 1.84 0.38", "C -1.77 3.87 0.25", "C 1.77 -3.87 -0.25", "C 0.36 -1.84 -0.38", "C 1.68 -2.41 -0.21", "C 1.77 0.61 0.38", "C 2.93 -0.25 0.21", "C 0.72 2.67 0.61", "C 1.95 1.96 0.61", "C 0.66 4.04 0.56", "C 2.92 -1.69 0.00", "C 4.24 0.40 0.25", "C 3.17 2.60 0.56", "C -4.24 -0.40 -0.25", "C -3.17 -2.60 -0.55", "C -2.93 0.25 -0.21", "C -1.77 -0.61 -0.38", "C -2.92 1.69 0.00", "C -0.66 -4.04 -0.55", "C -1.95 -1.96 -0.61", "C -0.72 -2.67 -0.61"], "landing_from_above": ["V 0.69 1.20 1.22", "C -0.29 -0.50 0.20", "C 0.27 0.48 -0.63", "C -1.71 2.41 -0.34", "C -0.37 1.80 -0.60", "C -1.78 3.86 -0.31", "C 1.77 -3.86 0.22", "C 0.37 -1.82 0.35", "C 1.68 -2.42 0.14", "C 1.75 0.58 -0.60", "C 2.94 -0.28 -0.34", "C 0.73 2.68 -0.64", "C 1.95 1.97 -0.64", "C 0.67 4.05 -0.48", "C 2.92 -1.69 -0.11", "C 4.23 0.39 -0.31", "C 3.17 2.60 -0.48", "C -4.23 -0.40 0.22", "C -3.16 -2.58 0.60", "C -2.93 0.25 0.14", "C -1.76 -0.59 0.35", "C -2.93 1.68 -0.11", "C -0.65 -4.03 0.60", "C -1.94 -1.94 0.63", "C -0.71 -2.65 0.63"], "top_of_the_path": ["V -0.54 0.31 1.35", "C 0.71 -1.17 2.05", "C 1.37 -0.03 2.05", "C -1.85 2.52 0.11", "C -0.60 1.90 0.34", "C -1.87 3.93 -0.06", "C 1.80 -3.89 0.07", "C 0.53 -2.00 0.89", "C 1.79 -2.51 0.41", "C 2.00 0.55 0.89", "C 3.07 -0.30 0.41", "C 0.63 2.57 0.26", "C 1.88 1.88 0.40", "C 0.61 3.96 -0.03", "C 3.02 -1.74 0.35", "C 4.27 0.39 0.07", "C 3.07 2.53 0.01", "C -4.34 -0.35 -0.06", "C -3.13 -2.50 -0.03", "C -3.11 0.34 0.11", "C -1.95 -0.43 0.34", "C -3.08 1.78 0.05", "C -0.66 -3.92 0.01", "C -1.91 -1.83 0.26", "C -0.69 -2.57 0.40"]}, "run_times": ["relaxation with r²SCAN+rVV10 in our DFT code (2 atoms): 4 s on 8 vCPUs (AMD EPYC).", "starting structures, relaxed by the learned potential PET-MAD-S 1.6 (72 atoms): 119 s on 4 vCPUs (AMD EPYC).", "r²SCAN+rVV10 relaxations in our DFT code, with searches for lower electronic states, 15 runs (72 to 73 atoms): 77 to 766 s each on 16 vCPUs (AMD EPYC, AMD EPYC 9755, Intel Xeon).", "a search for resting places and paths, by the learned potential PET-MAD-S 1.6 (73 atoms): 1,374 s on 8 vCPUs (Intel Xeon).", "r²SCAN+rVV10 climbing elastic band in our DFT code, with a search for lower electronic states at its top, 5 runs (73 atoms): 1,072 to 2,399 s each on 16 vCPUs (Intel Xeon).", "single points in our DFT code, with searches for lower electronic states, by r²SCAN+rVV10, rev-vdW-DF2, RPBE, 4 runs (1 to 73 atoms): 229 to 576 s each on 16 vCPUs (AMD EPYC, Intel Xeon).", "HSE06+rVV10 single point in our DFT code, started from r²SCAN+rVV10's, with searches for lower electronic states, 2 runs (73 atoms): 344 to 906 s each on 16 vCPUs (AMD EPYC, Intel Xeon).", "single points in our DFT code, with searches for lower electronic states, by r²SCAN+rVV10 (72 atoms): 162 s on 16 vCPUs (AMD EPYC 9755).", "HSE06+rVV10 single point in our DFT code, started from r²SCAN+rVV10's, with searches for lower electronic states, 2 runs (1 to 72 atoms): 19 to 31 s each on one H200.", "r²SCAN+rVV10 relaxation of the solid metal in our DFT code (1 atoms): 21 s on 8 vCPUs (AMD EPYC)."]}